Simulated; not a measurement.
{"formula": "Mg2TeS", "space_group": "P3m1", "property": "electronic permittivity and Born charges", "method": {"name": "HSE06 perturbation theory, with the ions held, on the structure from r²SCAN+rVV10", "program": "dft", "known_error": "In our tests of HSE06 on 19 crystals without moments, the electronic permittivity was typically 2% from the measured one, and at worst 35% too low."}, "notes": ["The indices and the reflectance, at normal incidence, hold well below the gap and above the vibrations, and the polarisability is by Clausius and Mossotti's relation. A single permittivity is a mean over directions, and the single index and the reflectance follow from the mean electronic permittivity. The principal indices are listed lowest first, and the birefringence is their spread.", "Tensors have x along a and y in the plane of a and b, and a Born tensor is that of the atom at its site's listed position, with a row for each direction of the field. An element's sites are numbered in the structure's order.", "The structure's stability wasn't tested in HSE06.", "The values leave out spin–orbit coupling.", "The remaining notes are on the crystal's structure and ground state.", "The gap in r²SCAN+rVV10 is typically 20 to 30% too narrow, by our tests.", "With spin–orbit coupling a gap in r²SCAN+rVV10 is usually too narrow, so it needn't be nearer the real one than the gap without."], "caution": "The crystal's structure or ground state is in some doubt; see the notes after the results.", "values": {"electronic_permittivity": 4.5, "refractive_index": 2.12, "principal_refractive_indices": [2.116, 2.116, 2.13], "birefringence": 0.014, "reflectance_below_the_gap": 0.129, "electronic_polarisability_Å3_per_formula_unit": 14.2, "electronic_permittivity_tensor": [[4.48, 0, 0], [0, 4.48, 0], [0, 0, 4.54]], "born_charges_e": [{"site": "Mg1", "mean": 2.07, "tensor": [[1.93, 0, 0], [0, 1.93, 0], [0, 0, 2.35]]}, {"site": "Mg2", "mean": 1.79, "tensor": [[1.81, 0, 0], [0, 1.81, 0], [0, 0, 1.75]]}, {"site": "Te", "mean": -1.77, "tensor": [[-1.72, 0, 0], [0, -1.72, 0], [0, 0, -1.87]]}, {"site": "S", "mean": -2.09, "tensor": [[-2.03, 0, 0], [0, -2.03, 0], [0, 0, -2.22]]}]}, "structure": {"cell": {"a": 4.275, "c": 6.96}, "sites": [["Mg", "1a", 0, 0, 0], ["Mg", "1b", "1/3", "2/3", 0.4371], ["Te", "1a", 0, 0, 0.5984], ["S", "1b", "1/3", "2/3", 0.0867]], "relaxed_in": "r²SCAN+rVV10", "starting_structure": "a calculated one from the Open Quantum Materials Database"}, "ground_state": {"method": "r²SCAN+rVV10", "program": "dft", "energy_above_hull_meV_per_atom": 91, "magnetic_order": "none"}, "notes_on_the_results": {"notes": ["The remaining notes are on the crystal's structure and ground state.", "Another structure of this formula, one from Alexandria in space group I-42d, lies 35 meV per atom below the crystal."]}, "run_times": {"this_property": ["HSE06 single point (4 atoms, 48 k-points): 6 s on 16 vCPUs (AMD EPYC).", "HSE06 DFPT permittivity and Born charges with their ground state (4 atoms, 48 k-points, 600-point k-mesh for the field's response in a reduced basis, 864-point k-mesh for the sum of the electric susceptibility, 18-point k-mesh for the exact exchange in that response): 4.1 min on 16 vCPUs (Intel Xeon).", "Together these used 68 vCPU-minutes."]}}